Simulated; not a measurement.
{"material": "amorphous Ga₂₇Ge₅Te₄₇Se₂₁", "nominal_atomic_percent": {"Ga": 27.0, "Ge": 5.0, "Se": 21.0, "Te": 47.0}, "how_its_cells_were_made": "A learned potential (a NEP) cooled 6 melts of about 100 atoms (starting temperature 1200 K) at 0.7 K/ps, under 0.3 GPa, and another, PET-MAD, annealed them. VASP, in r²SCAN+rVV10 without spin, then relaxed each glass's atoms and volume at 0 K. The melts were cooled under a load, which was chosen to bring six trial glasses near their measured densities. So fast a quench leaves more disorder than a real glass has, and the composition may really crystallise or unmix.", "cell": "Number 4 of 6. One cell's values scatter about the glass's.", "atoms_in_the_cell": {"Ga": 28, "Ge": 5, "Se": 21, "Te": 48}, "structure": {"method": "A learned potential's quench, last relaxed in r²SCAN+rVV10 by our DFT code.", "cubic_cell_side_angstrom": 14.855, "positions_angstrom": {"Ga": [[14.35, 6.44, 6.34], [0.47, 13.32, 12.63], [5.17, 1.91, 6.42], [7.02, 13.27, 0.76], [4.45, 13.97, 3.59], [1.08, 12.15, 4.55], [13.51, 8.34, 10.29], [6.77, 14.8, 11.4], [10.23, 3.25, 10.62], [12.81, 14.8, 0.65], [5.18, 4.65, 14.67], [4.36, 10.14, 4.5], [13.93, 6.29, 2.71], [7.29, 3.18, 9.47], [3.77, 13.18, 7.21], [12.89, 2.67, 12.32], [1.42, 1.08, 5.85], [3.35, 13.4, 10.79], [9.14, 11.2, 13.15], [10.12, 12.82, 1.69], [1.81, 8.28, 4.31], [8.02, 9.4, 9.4], [14.17, 12.02, 10.07], [6.89, 7.52, 0.16], [4.06, 7.38, 13.3], [1.74, 9.77, 11.79], [10.88, 7.08, 4.95], [13.07, 9.71, 4.91]], "Ge": [[11.88, 3.07, 1.14], [4.14, 0.06, 13.83], [10.62, 11.71, 10.08], [11.28, 9.37, 10.79], [7.01, 12.55, 10.26]], "Se": [[1.42, 6.54, 2.78], [4.7, 12.08, 9.25], [3.29, 0.75, 7.44], [14.25, 0.13, 6.78], [6.15, 13.47, 13.35], [8.65, 11.68, 8.56], [8.44, 11.26, 0.62], [11.43, 8.87, 6.44], [3.55, 8.32, 11.13], [3.67, 8.28, 5.78], [9.8, 7.88, 9.69], [4.76, 12.98, 1.47], [4.4, 0.69, 11.24], [12.77, 5.48, 4.73], [9.29, 4.2, 8.7], [12.21, 12.52, 0.61], [0.13, 8.75, 6.01], [0.48, 9.86, 9.68], [13.37, 12.05, 12.31], [11.56, 1.49, 14.08], [9.86, 13.12, 11.88]], "Te": [[1.86, 14.5, 3.62], [12.56, 1.25, 2.89], [1.76, 5.2, 6.64], [12.87, 6.32, 8.56], [0.57, 2.47, 12.83], [8.59, 7.35, 13.06], [1.85, 6.15, 10.24], [5.77, 1.39, 3.88], [6.99, 10.28, 11.72], [12.32, 12.46, 8.3], [6.36, 8.47, 7.63], [8.64, 5.82, 5.29], [13.88, 4.67, 0.69], [5.59, 2.09, 0.22], [8.78, 0.19, 1.29], [5.32, 4.44, 6.46], [6.45, 9.13, 3.24], [7.99, 9.26, 5.49], [12.95, 8.77, 2.32], [5.51, 12.42, 5.43], [6.15, 5.78, 12.47], [4.95, 9.21, 0.1], [14.62, 6.68, 12.12], [10.29, 8.24, 2.64], [8.9, 0.03, 4.52], [1.41, 3.36, 4.63], [3.79, 2.78, 2.42], [7.98, 2.21, 11.89], [9.79, 12.26, 4.29], [9.49, 0.82, 7.14], [6.52, 5.63, 1.88], [9.53, 4.33, 1.33], [0.92, 14.2, 10.15], [5.18, 4.69, 9.19], [10.93, 9.3, 13.4], [9.5, 3.54, 4.0], [2.3, 10.51, 2.87], [1.55, 11.97, 7.07], [12.69, 2.01, 7.49], [11.96, 1.21, 10.16], [0.52, 8.74, 13.82], [14.53, 4.35, 9.74], [13.37, 12.2, 4.33], [6.88, 0.81, 8.15], [2.76, 11.92, 12.92], [11.34, 4.76, 12.42], [0.52, 0.29, 14.55], [2.75, 5.36, 14.25]]}}, "density": {"method": "The volume that VASP's r²SCAN+rVV10 gave after the learned potential's quench.", "known_error": "It was about 4% under the measured density in 32 chalcogenide glasses and films.", "g_per_cm3": 5.12}, "thermal_conductivity": {"method": "Calculated by the harmonic theory of Allen and Feldman, in r²SCAN+rVV10 without spin, by our plane-wave PAW DFT code. That relaxed the cell's atoms again at its volume, to 0.003 eV/Å, and found its force constants by perturbation theory, at 420 eV and Γ. They were interpolated to 4×4×4 wavevectors. The long-ranged forces of the Born charges are left out in this cell, where the filled and empty levels at that k-point, which may be a defect's, lie within 0.5 eV, and the levels there are smeared by 0.05 eV. A mode's diffusivity sums its couplings to the others by the heat flux, and we gave that sum's delta function a Gaussian's standard deviation of 0.34 meV, which is four spacings of the lower half of the modes. The modes have Bose–Einstein statistics, and the structure is frozen at every temperature. Anharmonicity, the long free paths of sound waves, any electrons' heat and a film's interfaces are left out.", "known_error": "It usually reads low, and it failed its check on changes. For about 35 chalcogenide glasses and films at room temperature, it gave a median of about 0.75 of the measured value, and 0.6 to 1.15 for eight in ten. Most bulk selenides read about 0.7, as did Ge₂Sb₂Te₅, the best-measured film, while one laboratory's films and two Te-rich glasses mostly read high. It followed the changes among bulk Ge–Ga–Se glasses, but among like tellurides it did worse than assuming none. Other temperatures are unchecked, and many such glasses soften or crystallise below 600 K.", "at_300_k_w_per_m_k": 0.13, "along_x_y_and_z_at_300_k_w_per_m_k": [0.148, 0.118, 0.123], "by_temperature_w_per_m_k": {"100 K": 0.12, "150 K": 0.125, "200 K": 0.128, "250 K": 0.129, "300 K": 0.13, "400 K": 0.13, "500 K": 0.131, "600 K": 0.131}}, "run_times": ["r²SCAN+rVV10 relaxation, perturbation theory and Allen–Feldman sums in our DFT code (102 atoms): 6,043 s on 16 vCPUs (Intel Xeon)."]}